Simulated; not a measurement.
{"formula": "ZnRh2Se4", "space_group": "Fd-3m", "property": "point defect", "of": {"defect": "Se on Zn's site"}, "method": {"name": "r²SCAN supercell at one k-point, searched from several starting structures in PBEsol, corrected for its size, and set against HSE06's band edges", "program": "VASP 6.6.1, with our DFT code for the band edges and the permittivity, and pydefect 0.10.1 for the correction"}, "caution": "Some of these results are doubtful; see the notes after them.", "structure": {"origin_choice": 2, "cell": {"a": 10.454}, "sites": [["Zn", "8a", 0.125, 0.125, 0.125], ["Rh", "16d", 0.5, 0.5, 0.5], ["Se", "32e", 0.2623, 0.2623, 0.2623]], "relaxed_in": "r²SCAN", "starting_structure": "a calculated one, made by putting other elements into a structure from the Materials Project or the Crystallography Open Database and relaxing it with the learned potential PET-OMat"}, "values": {"host_band_gap_eV": 1.33, "stable_charges": [2, 0], "further_charges_may_be_stable": true, "transition_levels": [{"charges": "+2/0", "above_valence_band_eV": 0.2, "below_conduction_band_eV": 1.13}], "formation_energy_with_fermi_level_at_valence_band_top_eV": {"+2": 1.19, "0": 1.59}, "formation_energy_with_fermi_level_in_mid_gap_eV": 1.59, "growth_for_these_energies": {"favours_the_defect": "most", "chemical_potentials_from_elements_at_0_K_eV": {"Se": -0.54, "Zn": -1.16}, "in_equilibrium_with": ["solid Rh₂Se₃ from the Materials Project", "solid ZnSe from the Materials Project", "solid RhSe₂ from the Materials Project"]}, "opposite_growth": {"chemical_potentials_from_elements_at_0_K_eV": {"Se": -0.76, "Zn": -0.94}, "in_equilibrium_with": ["solid Rh₂Se₃ from the Materials Project", "solid ZnSe from the Materials Project", "solid Rh₃Se₄ (structure by analogy)"], "adds_to_formation_energy_eV": 0.43}}, "ground_state": {"method": "r²SCAN", "program": "our DFT code", "energy_above_hull_meV_per_atom": 5, "magnetic_order": "none"}, "notes_on_the_results": {"notes": ["Charges from +4 to 0 were calculated, in a supercell of 56 atoms whose images lie 10.5 Å apart. There, at one mean-value k-point, away from Γ, VASP relaxed 18 defect structures with PBEsol, and then, with r²SCAN, the best at each charge that the defect held. A relaxation stops, often at its first step in the second functional, once it is predicted to gain under 4 meV more in the first or 8 meV in the second, and that gain is counted. One that runs out of steps may have up to 50 meV left. The size correction (after Kumagai and Oba) uses a static permittivity of 15.4.", "Aligned by the mean electrostatic potential, HSE06's valence-band top lies 0.40 eV below r²SCAN's, and its conduction-band bottom 0.28 eV above r²SCAN's, whose gap is 0.65 eV with the supercell's settings. Unless it is said below, a deep level stays put while those edges move, so its depth changes by that edge's shift.", "The level (+2/0) is where those two charges cross, but the charge +1 may be stable between them, since not every starting structure settled in the search for a distortion that traps its electron. The charge of 0 may not be stable at all, since the state at a charge of +1 may lie lower.", "At a charge of +2, it has 4 Se at 2.64 to 2.69 Å, where Zn had 4 Se at 2.49 Å. At a charge of 0, it has 3 Se at 2.51 Å, where Zn had 4 Se at 2.49 Å (of which 1 Se is now 3.33 Å away), and lies 0.8 Å off the site.", "These energies put the crystal 5 meV per atom above its competing phases of other formulas, which is within the functional's error, so it is taken as level with them, which narrows the chemical potentials' range or fixes them.", "No run was made at a negative charge, since the search stops where PBEsol shows no level of the defect's own for more electrons, so such a state isn't ruled out. Not every starting structure settled in the search for a distortion that traps an electron at a charge of +2, so a lower state at a charge of +1 may have been missed.", "These further numbers aren't settled. With a calculated band mass of 0.32 free-electron masses, a hydrogen-like model would bind the electron at a charge of +1 by roughly 0.072 eV.", "The level (+2/0) lies inside r²SCAN's own valence band, and would leave the gap if it moved with that edge to HSE06's. Only the nearest neighbours are listed, so longer bonds may be left out.", "The remaining notes are on the crystal's structure and ground state.", "At its size, the gap in r²SCAN is typically 20 to 40% too narrow, by our tests, and can be under half the real one."], "on_the_method": {"known_error": "This sort of defect wasn't checked systematically, but donors' levels deeper than 0.1 eV were 0.4 eV from measured ones on average, and anion vacancies' 0.6 eV; formation energies were 0.5 eV off for Schottky and Frenkel pairs, nearly all in halides, and a like calculation of neutral oxygen vacancies was 0.8 eV off."}}, "run_times": {"this_property": ["Our DFT code, r²SCAN single point (14 atoms, 3×3×3 k-mesh): 6 s on 4 vCPUs (AMD EPYC).", "Our DFT code, HSE06 single point with band energies (14 atoms, 4×4×4 k-mesh, bands at 3 k-points): 89 s on 16 vCPUs (AMD EPYC).", "Our DFT code, r²SCAN single point with band energies (14 atoms, 4×4×4 k-mesh, bands at 4 k-points): 9 s on 4 vCPUs (Intel Xeon).", "Our DFT code, r²SCAN DFPT Γ-point phonons, permittivity and Born charges with their ground state (14 atoms, 5×5×5 k-mesh, further k-points of its own for the field's response): 72 s on 16 vCPUs (AMD EPYC).", "pydefect, finite-size charge corrections, 14 runs: 2 to 3 s each on 4 vCPUs (AMD EPYC), summing to 30 s.", "Its runs, timed or not, include those on the perfect crystal, and any on an element, but not those behind its hull of competing phases."]}}